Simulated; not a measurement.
{"formula": "Ag2Ga", "space_group": "Cmc2_1", "property": "orbital make-up of the electronic states", "method": {"name": "r²SCAN, with Löwdin's projections of the states", "program": "our DFT code", "known_error": "In our tests on 61 crystals, our DFT code and VASP agreed within 0.05 eV on a centre and 1 point on a share nine times in ten, but another choice of orbitals often changes a share by 10 to 60% of itself, and typically moves a centre by 0.1 eV, or by 0.3 for an early metal's d and 0.7 for a metal's p."}, "notes": ["Our DFT code projects the states on free atoms' orbitals, made orthogonal by Löwdin's method, and our own script averages over energy, so counts and shares are approximate.", "A shell's centre is the mean energy of the middle 80% of its filled states, over all its element's atoms, and its marks are the means around their 10% and 90% points. Its count includes its share of the bonds, so a formally empty shell has one too.", "Energies are from the Fermi level, and states are counted down to −12 eV, or −17 for Ga 4s and Ga 4p. A shell may have gaps between its marks, so its centre is a mean and needn't be a level. Weight in a distant band can pull a mark far out, and the centre too.", "Densities of states are of both spins, and are converged to about 5%, except beside narrow peaks and in dips. Those at the Fermi level are averaged over about 0.1 eV, so beside a steep edge they take in its tail.", "The rest of the states lies in shells that aren't named, such as most elements' outer s, or in no orbital, as between the atoms. Most metals' empty p shells aren't projected on, so their neighbours' counts and shares take in part of that weight."], "caution": "The crystal's structure or ground state is in some doubt; see the notes after the results.", "structure": {"cell": {"a": 3.005, "b": 18.25, "c": 7.41}, "sites": [["Ag", "4a", 0, 0.0389, 0], ["Ag", "4a", 0, 0.1794, 0.4244], ["Ag", "4a", 0, 0.3275, 0.5806], ["Ag", "4a", 0, 0.4162, 0.1775], ["Ga", "4a", 0, 0.2048, 0.7853], ["Ga", "4a", 0, 0.4402, 0.81]], "relaxed_in": "r²SCAN", "starting_structure": "a calculated one from the Alexandria database"}, "values": {"filled_shells": {"Ag 4d": {"electrons_per_atom": 9.8, "centre_eV": -5.29, "lower_mark_eV": -6.5, "upper_mark_eV": -4.1}, "Ga 4s": {"electrons_per_atom": 1.4, "centre_eV": -6.6, "lower_mark_eV": -9.3, "upper_mark_eV": -1.5}, "Ga 4p": {"electrons_per_atom": 2.5, "centre_eV": -3.53, "lower_mark_eV": -7.2, "upper_mark_eV": -0.6}}, "states_at_the_fermi_level_per_eV_per_atom": 0.24, "mean_states_per_eV_per_atom_in_ranges_from_the_fermi_level": {"−1.5 to 0 eV": 0.27, "−0.3 to 0 eV": 0.27, "0 to 0.3 eV": 0.25, "0 to 1.5 eV": 0.26}, "shares_at_the_fermi_level_percent": {"Ga 4p": 55, "Ag 4d": 14, "Ga 4s": 12, "the rest": 20}, "states_at_the_fermi_level_per_eV_per_atom_of_its_element": {"Ag 4d": 0.049, "Ga 4s": 0.083, "Ga 4p": 0.39}}, "ground_state": {"method": "r²SCAN", "program": "our DFT code", "energy_above_hull_meV_per_atom": 7, "magnetic_order": "none"}, "notes_on_the_results": {"notes": ["Within 1.5 eV of the Fermi level the density of states, per eV and atom and averaged over about 0.1 eV, is highest (0.32) at the lower end of that range. Within 1.5 eV of the Fermi level it is lowest (0.22) at the upper end of that range.", "The remaining notes are on the crystal's structure and ground state.", "Another structure of this formula, one from the Materials Project in space group P-62m, lies 6 meV per atom below the crystal."]}, "run_times": {"this_property": ["Our DFT code, r²SCAN single point with density of states (12 atoms, 720 k-points, 4,356-point k-mesh for the density of states): 4.9 min on 16 vCPUs (Intel Xeon)."]}}